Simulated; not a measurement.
{"material": "amorphous In₇₉Sn₁₃Ga₈ oxide", "nominal_atomic_percent": {"Ga": 3.12, "In": 30.8, "O": 61.01, "Sn": 5.07}, "how_its_cells_were_made": "The learned potential PET-MAD-S 1.6 cooled 6 melts of about 100 atoms (starting temperature 3400 to 3600 K) at 76 to 670 K/ps, with its pressure corrected to DFT's, to 45% of their starting temperature, and then to 300 K in a few ps. VASP, in r²SCAN+rVV10 without spin, then relaxed each glass's atoms and volume at 0 K. Springs kept the hot anions from pairing. So fast a quench leaves more disorder than a real glass has, and the composition may really crystallise or unmix.", "cell": "Number 1 of 6. One cell's values scatter about the glass's.", "atoms_in_the_cell": {"Ga": 3, "In": 31, "O": 61, "Sn": 5}, "structure": {"method": "A learned potential's quench, last relaxed in r²SCAN+rVV10 by our DFT code.", "cubic_cell_side_angstrom": 10.952, "positions_angstrom": {"Ga": [[8.9, 10.14, 3.03], [6.96, 8.98, 1.18], [7.96, 3.09, 9.07]], "In": [[0.62, 3.46, 4.9], [8.94, 9.22, 6.63], [3.77, 9.83, 5.39], [5.64, 3.16, 1.31], [2.52, 2.38, 6.96], [5.69, 1.05, 10.17], [2.43, 4.91, 1.97], [3.88, 5.48, 4.94], [8.73, 1.41, 6.13], [9.82, 6.63, 4.99], [7.35, 4.9, 6.15], [6.26, 0.66, 3.58], [0.31, 10.69, 5.03], [10.58, 8.66, 9.95], [6.42, 8.09, 4.35], [2.65, 2.25, 10.48], [9.07, 2.79, 2.83], [4.92, 6.87, 0.29], [3.07, 10.24, 8.78], [0.65, 0.2, 1.37], [9.37, 7.06, 1.66], [1.46, 7.66, 7.13], [8.07, 6.53, 9.21], [2.85, 2.13, 3.49], [2.34, 5.5, 9.53], [5.1, 4.12, 8.7], [10.84, 1.1, 8.63], [1.63, 8.13, 3.15], [6.96, 9.35, 9.0], [8.68, 0.84, 0.25], [10.45, 4.05, 0.37]], "O": [[5.81, 10.19, 5.38], [0.68, 6.06, 8.48], [2.88, 6.31, 0.49], [9.11, 4.8, 1.76], [8.87, 5.96, 7.31], [5.0, 8.83, 1.27], [6.71, 1.75, 5.35], [7.66, 10.79, 7.37], [10.82, 10.26, 3.01], [10.74, 8.22, 6.1], [9.89, 2.26, 4.6], [2.91, 3.61, 5.24], [1.53, 4.0, 0.01], [3.96, 3.59, 2.55], [6.11, 2.2, 8.27], [1.93, 1.11, 8.83], [6.93, 9.66, 3.0], [7.25, 2.43, 10.86], [8.25, 0.84, 2.41], [2.72, 6.38, 3.43], [8.93, 8.59, 8.69], [1.56, 1.42, 5.04], [9.62, 4.13, 9.47], [4.58, 2.92, 10.5], [3.03, 3.67, 8.56], [9.02, 10.48, 4.86], [8.12, 7.77, 5.38], [10.25, 2.07, 1.11], [10.4, 0.09, 6.92], [1.88, 9.24, 4.9], [2.12, 9.47, 1.61], [7.09, 10.44, 10.8], [8.95, 1.48, 9.2], [6.5, 7.67, 7.85], [5.4, 0.97, 1.58], [10.63, 10.71, 10.53], [8.93, 9.15, 1.37], [5.92, 5.69, 4.37], [8.53, 3.31, 7.13], [4.35, 6.26, 9.22], [3.45, 8.81, 7.35], [3.71, 0.14, 10.57], [3.95, 0.19, 3.57], [7.01, 4.72, 9.22], [0.16, 5.22, 5.83], [7.0, 3.22, 2.89], [0.43, 2.89, 7.32], [8.54, 5.0, 4.4], [4.62, 7.74, 5.28], [1.07, 3.6, 2.88], [6.84, 7.72, 10.63], [5.87, 5.27, 1.25], [7.46, 7.18, 2.52], [3.8, 0.72, 6.71], [5.39, 5.13, 6.83], [1.37, 8.89, 8.91], [10.77, 7.14, 3.15], [9.88, 6.82, 10.64], [2.38, 1.31, 1.49], [2.94, 6.24, 6.76], [5.28, 10.53, 8.6]], "Sn": [[5.85, 0.66, 6.89], [4.69, 7.12, 7.32], [3.86, 10.54, 1.57], [7.13, 5.24, 2.87], [10.38, 4.64, 7.66]]}}, "density": {"method": "The volume that VASP's r²SCAN+rVV10 gave after the learned potential's quench.", "known_error": "It was 4% from the measured density (root mean square) in 45 oxide glasses and dense films.", "g_per_cm3": 6.75}, "thermal_conductivity": {"method": "Calculated by the harmonic theory of Allen and Feldman, in r²SCAN+rVV10 without spin, by our plane-wave PAW DFT code. That relaxed the cell's atoms again at its volume, to 0.003 eV/Å, and found its force constants by perturbation theory, at 500 eV and Γ. They were interpolated to 4×4×4 wavevectors, with the long-ranged forces of the Born charges. A mode's diffusivity sums its couplings to the others by the heat flux, and we gave that sum's delta function a Gaussian's standard deviation of 1 meV, which is four spacings of the lower half of the modes. The modes have Bose–Einstein statistics, and the structure is frozen at every temperature. Anharmonicity, the long free paths of sound waves, any electrons' heat and a film's interfaces are left out.", "known_error": "It usually reads low, and it failed its check on films. For about 55 bulk oxide glasses at room temperature, it gave a median 0.8 of the measured value, and 0.65 to 1.1 for eight in ten. About a quarter of those were measured as diffusivities, which we multiplied by our own heat capacities. For 19 oxide and nitride films the median was 0.8 too, but that range was 0.5 to 1.6, and it predicted the changes between one laboratory's films no better than assuming none. In–Zn and In–Ga–Zn oxides read 0.45 to 0.75, and no oxide of Hf or Zr could be checked. Other temperatures are nearly unchecked, and the cold values can be much lower still, as Si₃N₄'s was at 100 K.", "cautions": ["Some of these results are doubtful; see the notes after them."], "at_300_k_w_per_m_k": 0.797, "along_x_y_and_z_at_300_k_w_per_m_k": [0.854, 0.751, 0.785], "by_temperature_w_per_m_k": {"100 K": 0.444, "150 K": 0.585, "200 K": 0.683, "250 K": 0.75, "300 K": 0.797, "400 K": 0.853, "500 K": 0.883, "600 K": 0.9}, "notes_on_the_results": {"cautions": ["In this cell, the Bragg reflections are near or over our limit for a glass, so there may be some crystalline order."]}}, "dielectric_response": {"method": "Perturbation theory in r²SCAN+rVV10 by our DFT code, on a shifted 2×2×2 mesh, with the ions' part from the harmonic modes at Γ. One soft mode can dominate that part in a cell.", "known_error": "These weren't themselves checked against measurements. In 356 oxide cells both constants were a median 2% above those of a method in VASP, whose static constant erred by about 25% against measured oxides. That one was 1.6 to 1.8 times too high for five of nine films with much La or Zr, and only 0.4 to 0.6 of the four highest measured constants, those of Nb₂O₅, SrTa₂O₆, LaLuO₃ and a bismuth borate.", "electronic_dielectric_constant": 4.46, "static_dielectric_constant": 17.8, "mean_born_charges_e": {"Ga": 3.13, "In": 3.28, "O": -2.15, "Sn": 3.97}}, "notes_on_the_results": {"remarks": ["3 of the 6 melts showed Bragg peaks at first, and ended amorphous only when cooled again, faster."]}, "run_times": ["r²SCAN+rVV10 relaxation, perturbation theory with a field and Allen–Feldman sums in our DFT code (100 atoms): 573 s on 16 vCPUs (AMD EPYC)."]}